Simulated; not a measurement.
{"formula": "HfTe2", "space_group": "P6_3mc", "property": "Bader charges", "method": {"name": "r²SCAN+rVV10, with Bader's analysis of the density", "program": "our DFT code", "known_error": "In our tests on over 100 crystals, our DFT code's and VASP's mean charges of an element differed by 0.01 e in the median, and by about 0.3 e at most, in perchlorates, where our DFT code's match a calculation with all the electrons."}, "notes": ["A Bader charge is not an oxidation state: in a salt it's usually smaller, and in an alloy it also counts how the atoms share the space.", "Our own script averages the atoms' charges, and gives any maximum of the density on a bond between two like atoms of a non-metal or metalloid to those atoms.", "Electrons between the atoms, as in an electride, count as an atom's unless the density has a maximum there.", "The values leave out spin–orbit coupling."], "caution": "The crystal's structure or ground state is in some doubt; see the notes after the results.", "structure": {"cell": {"a": 3.976, "c": 13.743}, "sites": [["Hf", "2b", "1/3", "2/3", 0], ["Te", "2a", 0, 0, 0.1273], ["Te", "2b", "1/3", "2/3", 0.3734]], "relaxed_in": "r²SCAN+rVV10", "starting_structure": "a calculated one from the Open Quantum Materials Database"}, "values": {"mean_charges_e": {"Hf": 1.82, "Te": -0.91}, "mean_basin_volumes_Å3": {"Hf": 14.8, "Te": 39.6}}, "ground_state": {"method": "r²SCAN+rVV10", "program": "our DFT code", "energy_above_hull_meV_per_atom": 7, "magnetic_order": "none"}, "notes_on_the_results": {"notes": ["The remaining notes are on the crystal's structure and ground state.", "The crystal lies 7 meV per atom above another structure of this formula, one from the Materials Project in space group P-3m1.", "The ground state's bands, in r²SCAN+rVV10, touch or overlap only slightly, and that functional can close a real gap.", "Spin–orbit coupling takes the ground state's density of states at the Fermi level from 0.14 to 0.22 per eV per atom."]}, "run_times": {"this_property": ["Our DFT code, r²SCAN+rVV10 single point with Bader charges (6 atoms, 588 k-points): 32 s on 4 vCPUs (AMD EPYC)."]}}